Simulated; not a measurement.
{"formula": "MoO3", "space_group": "R3c", "property": "surface energy and band edges", "of": {"face": "(1 0 -1 1)", "terminations": ["half a plane of O, with O at 0.31 Å and Mo at 0.97 Å beneath it as cut", "half a plane of O, with O at 0.31 Å and Mo at 1.19 Å beneath it as cut"]}, "method": {"name": "r²SCAN on a slab", "program": "dft"}, "notes": ["The cut leaves half of one plane on each side, and a face that ends in a whole plane can have very different values.", "The cut breaks 12.0 Mo–O (1.75 to 2.14 Å) bonds per nm², for the two new faces together.", "The slab's two sides differ, so its energy and stress are their means, and any pair of numbers is in the order of the terminations.", "The slab is bare and stoichiometric. A learned potential (PET-OMat) chose its cut.", "The remaining notes are on the crystal's structure and ground state.", "The gap in r²SCAN is typically 20 to 30% too narrow, by our tests."], "caution": "Some of these results are doubtful; see the notes after them.", "structure": {"cell": {"a": 5.266, "c": 13.459}, "sites": [["Mo", "6a", 0, 0, 0], ["O", "18b", 0.0002, 0.4286, 0.2747]], "relaxed_in": "r²SCAN", "starting_structure": "a calculated one from the Alexandria database", "slab": {"atoms": 80, "thickness_A": 21.6, "surface_cell": {"a": 5.42, "b": 9.21, "gamma": 91.9}}}, "values": {"mean_surface_energy_J_per_m2": null, "ionisation_energy_eV": null, "electron_affinity_eV": null}, "ground_state": {"method": "r²SCAN", "program": "dft", "energy_above_hull_meV_per_atom": 14, "magnetic_order": "none"}, "notes_on_the_results": {"notes": ["As cut, the slab has an electric field inside, from a polar cut or from charge that passes between its sides, and it wasn't relaxed. Another termination of this face needn't have one. Such a field tilts a slab's levels, and makes its energy depend on its thickness. So its figures are unreliable, and none is given as a value.", "The remaining notes are on the crystal's structure and ground state.", "The crystal's relaxation began in space group Cc with 8 atoms in the primitive cell, and ended within 0.03 Å of the higher symmetry of space group R3c.", "The crystal lies 14 meV per atom above another structure of this formula, one from the Materials Project in space group P2_1/c."], "on_the_method": {"known_error": "None applies, since it gives no value."}}, "run_times": {"this_property": ["The learned potential PET-OMat, first guess at the structure, which DFT may not use (8 atoms): 9 s on 4 vCPUs (Intel Xeon).", "The learned potential PET-OMat, screening and relaxations of candidate slabs, 5 runs (at most 128 atoms): from 1.8 min (1 face) to 10 min (12 faces) on 16 vCPUs, summing to 22 min.", "r²SCAN single point, 19 runs: from 20 s (48 atoms, 12 k-points, cell with vacuum) to 4.9 min (80 atoms, 60 k-points, cell with vacuum) on 16 vCPUs (AMD EPYC), summing to 31 min.", "r²SCAN single point, 10 runs: from 11 s (8 atoms, 132 k-points) to 43 s (32 atoms, 12 k-points, cell with vacuum) on 4 vCPUs (AMD EPYC), summing to 3.8 min.", "r²SCAN relaxation in a fixed cell, 4 runs (9 k-points, cell with vacuum): from 18 s (32 atoms, 8 steps) to 47 s (48 atoms, 8 steps) on 16 vCPUs, summing to 2.1 min.", "r²SCAN single point with band energies, 2 runs (48 atoms, 12 k-points, bands at 29 k-points, cell with vacuum): 48 to 56 s each on 16 vCPUs (AMD EPYC).", "r²SCAN single point with band energies, 2 runs (8 atoms, bands at 1 k-point): 6 s (4×4×4 k-mesh) and 7 s (100 k-points) on 4 vCPUs (AMD EPYC).", "HSE06 single point with band energies (8 atoms, 100 k-points, bands at 8 k-points): 22 s on 16 vCPUs (AMD EPYC).", "HSE06 single point, 2 runs (32 atoms, 6 k-points, cell with vacuum): 37 to 39 s each on 16 vCPUs (AMD EPYC).", "Together these used 16 vCPU-hours.", "These runs were for 8 cuts of its faces together."]}}